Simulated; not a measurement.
{"title": "Be (adatom) + Al (top layer) → Be (top layer) + Al (adatom), on AlN(11-20), with its path", "sort": "an adatom's exchange into the top layer", "process": "epitaxy on AlN from the vapour, or its doping, pretreatment or contamination", "equation": "Be (adatom) + Al (top layer) → Be (top layer) + Al (adatom)", "surface": "AlN(11-20): the unreconstructed a-plane. It is clean. Before the step it holds one adatom, in the lowest place that was found outside the top layer. The displaced atom ends wherever the lowest path that was found leaves it, which needn't be its own lowest place.", "series": [{"series": "an adatom's exchange into the top layer, as the dopant changes (its sublattice: cation sites; crystal: AlN; face: (11-20); cover: none)", "what_changes": "the dopant", "here": "Be"}, {"series": "an adatom's exchange into the top layer, as the crystal changes (dopant: Be; its sublattice: cation sites; face: (11-20); cover: none)", "what_changes": "the crystal", "here": "AlN"}, {"series": "an adatom's exchange into the top layer, as the face changes (dopant: Be; its sublattice: cation sites; crystal: AlN; cover: none)", "what_changes": "the face", "here": "(11-20)"}], "method": {"slab": "The slab has 5 atomic layers, and was built at the bulk's r²SCAN+rVV10 lattice constants. Its lowest layer is held, as is the underside's ending of H. The top's reconstruction and cover were chosen, and weren't tested against others. For this record DFT relaxed all but the 32 held atoms of the slab's 97 (Al₄₀BeN₄₀H₁₆), in a periodic cell of 10.75 by 9.95 Å at 90° (1.07 nm²) that is 22.5 Å high.", "dft": "Plane-wave PAW DFT in our DFT code, with a cutoff of 510 eV (around which the plane waves fade out), a 2×2 mesh of k-points shifted from Γ by 0.5 and 0.5 of a step, Gaussian smearing of 0.02 eV and a dipole correction. Structures were converged on r²SCAN+rVV10's own forces, to 0.03 eV/Å unless a doubt says otherwise, by our optimiser, in which a learned potential only chooses the next point. Each energy is then a single point with a search for lower electronic states, magnetic ones included. The values in HSE06-D3(BJ), rev-vdW-DF2, RPBE and ωB97M-V are such single points on r²SCAN+rVV10's structures, and not those methods' own minima or saddles. RPBE has no dispersion term, so can put a state that dispersion binds, as it does a large adsorbed molecule, far too high.", "search": "Paths were searched with the potential PET-MAD (PET-MAD-S 1.6, learned from r²SCAN without spin), with D3(BJ) added. It relaxed 30 chains of images to 6 given ends, and found 30 paths, repeats included. 3 of the lowest paths were then tried in DFT. The record gives one that runs downhill from the gas if there is one, and otherwise the lowest, preferring those without side reactions. Each saddle has a negative curvature in DFT, and was followed down on both sides. A lower path, or another reaction altogether, may exist.", "zero_point_terms": "They are harmonic, from the vibrations of 6 atoms at and around the reacting bonds, with all the others held. Each is for r²SCAN+rVV10's own states, and needn't suit a method whose value is between others.", "warnings": "The optimiser's points go through the program's interface for dynamics, which can warn of a trajectory's energy whenever the search jumps to an unrelated structure. A real change of electronic state at a given structure shows against its single point, and is then listed as a doubt."}, "known_errors": ["This sort of step hasn't been checked against measurements. Where 17 of our saddles' energies from the gas were set against experiments, mostly for small molecules on silicon and metals, r²SCAN+rVV10 was off by 0.38 eV on average (70% of their mean size), and too low in 16. On the same structures the error was 0.30 eV (55%) in rev-vdW-DF2, 0.28 eV (51%) in RPBE.", "In 94 random steps of this kind, a second search with two to four times the tries found a path more than 0.1 eV lower, or one with no barrier, in 6, where barriers averaged 1.0 eV. Six slower ones hadn't ended, and neither search can find a mechanism that wasn't among its routes.", "On our structures, mostly of non-metals, VASP's single points repeated 133 of r²SCAN+rVV10's barriers to 0.008 eV on average (1% of their mean size), and 159 reaction energies to 0.012 eV (1%). A finer k-mesh moved such values by under 0.01 eV on average (under 1%), and by 0.17 eV at most.", "Energies are electronic ones, extrapolated to no smearing, with no zero-point, thermal or entropy terms and no spin–orbit coupling. They hold for this slab and coverage, and the slab's size wasn't varied for this case."], "reacting_bonds": {"site_and_mechanism": "the Be adatom takes a top Al atom's place, and pushes it out onto the surface"}, "outcome": "Two saddles were found on the path.", "values": [{"quantity": "barrier", "definition": "The energy of saddle 1 less that of the surface before the step. It's the path's largest rise from a minimum to a later saddle.", "eV": {"r²SCAN+rVV10": 1.22, "HSE06-D3(BJ)": 1.16, "rev-vdW-DF2": 1.1, "RPBE": 1.04, "ωB97M-V": 1.21}, "agreement": "The slab's 4 methods with dispersion span 0.12 eV, or 10% of r²SCAN+rVV10's value.", "zero_point_term_to_add_eV": {"r²SCAN+rVV10": -0.03}}, {"quantity": "reverse barrier", "definition": "The energy of saddle 1 less that of the path's end. It's the largest such rise on the way back from the path's end.", "eV": {"r²SCAN+rVV10": 1.66, "HSE06-D3(BJ)": 1.66, "rev-vdW-DF2": 1.76, "RPBE": 1.69, "ωB97M-V": 1.83}, "agreement": "The slab's 4 methods with dispersion span 0.17 eV, or 10% of r²SCAN+rVV10's value.", "zero_point_term_to_add_eV": {"r²SCAN+rVV10": -0.03}}, {"quantity": "reaction energy", "definition": "The energy of the path's end less that of the surface before the step. It's negative where the step releases energy. The product is the minimum in which this path ends, and may not be the lowest.", "eV": {"r²SCAN+rVV10": -0.45, "HSE06-D3(BJ)": -0.5, "rev-vdW-DF2": -0.66, "RPBE": -0.65, "ωB97M-V": -0.62}, "agreement": "The slab's 4 methods with dispersion agree on the sign, and span 0.21 eV, or 47% of r²SCAN+rVV10's value. RPBE, without dispersion, has the same sign as r²SCAN+rVV10.", "zero_point_term_to_add_eV": {"r²SCAN+rVV10": 0.01}}], "rate_constants": {"about": "log₁₀ of rates in s⁻¹ over one saddle at one site, by harmonic transition-state theory. Each takes its method's energies, and r²SCAN+rVV10's quantum vibrations of the atoms that the zero-point terms cover, with those under 50 cm⁻¹ raised to that. The spread is that of the methods with dispersion. It isn't the whole error, since tunnelling, other paths, anharmonic motion and the other atoms' entropy are left out. None is given where a barrier is too low for the theory, or from a molecule that the method binds by under 3kT. They haven't been checked against measurements, and aren't rates of growth or etching.", "tables": [{"of": "From the surface before the step over saddle 1.", "rates": [{"celsius": 1100, "log10_per_second": {"r²SCAN+rVV10": 8.7, "HSE06-D3(BJ)": 8.9, "rev-vdW-DF2": 9.1, "RPBE": 9.3, "ωB97M-V": 8.7}, "spread_in_decades": 0.4}, {"celsius": 1350, "log10_per_second": {"r²SCAN+rVV10": 9.3, "HSE06-D3(BJ)": 9.5, "rev-vdW-DF2": 9.7, "RPBE": 9.9, "ωB97M-V": 9.4}, "spread_in_decades": 0.4}, {"celsius": 1600, "log10_per_second": {"r²SCAN+rVV10": 9.8, "HSE06-D3(BJ)": 10.0, "rev-vdW-DF2": 10.2, "RPBE": 10.3, "ωB97M-V": 9.9}, "spread_in_decades": 0.4}]}, {"of": "Backwards from the path's end over saddle 1.", "rates": [{"celsius": 1100, "log10_per_second": {"r²SCAN+rVV10": 6.7, "HSE06-D3(BJ)": 6.7, "rev-vdW-DF2": 6.4, "RPBE": 6.6, "ωB97M-V": 6.1}, "spread_in_decades": 0.6}, {"celsius": 1350, "log10_per_second": {"r²SCAN+rVV10": 7.7, "HSE06-D3(BJ)": 7.7, "rev-vdW-DF2": 7.3, "RPBE": 7.6, "ωB97M-V": 7.1}, "spread_in_decades": 0.6}, {"celsius": 1600, "log10_per_second": {"r²SCAN+rVV10": 8.3, "HSE06-D3(BJ)": 8.4, "rev-vdW-DF2": 8.1, "RPBE": 8.3, "ωB97M-V": 7.9}, "spread_in_decades": 0.5}]}]}, "states": {"about": "All of these are r²SCAN+rVV10's, unless a key names another method. An atom's number is its place in the cell, and a bonded neighbour is any atom within about 1.3 times the sum of the covalent radii, which at a saddle can be a mere contact. Energies count from the surface before the step, with any arriving gas far away. An imaginary wavenumber is from DFT's curvature along a direction that the optimiser's model gave, so its size is a lower limit. Bader's charges are left out where their basins were doubtful, and on a slab with covalent bonds between like atoms, where their signs can mislead. Löwdin's are on another scale, and are too positive by the electrons that their orbitals miss, as their mean shows. A slab's gap and edges are those of the whole thin slab at its k-points, surface states and underside included, so they aren't the material's own. Those points omit Γ, so they can overstate even the slab's gap, and serve only to compare states. The dipole is the whole cell's, and is positive where its positive end is on top.", "in_order": [{"state": "the surface before the step", "is": "a minimum", "energy_eV": 0.0, "bonded_neighbours_Å": {"Be97": "N12 1.57, Al14 2.43, Al30 2.62, Al10 2.77", "Al14": "N16 1.84, N11 1.87, N28 2.00, Be97 2.43"}, "bader_charges_e": {"Be97": 0.32, "Al14": 2.31}, "loewdin_charges_e": {"Be97": 1.07, "Al14": 0.65, "mean of all atoms": 0.04}, "gap_eV": {"r²SCAN+rVV10": 2.12, "HSE06-D3(BJ)": 2.67}, "band_edges_from_the_vacuum_eV": {"r²SCAN+rVV10": {"highest_filled": -4.63, "lowest_empty": -2.52}, "HSE06-D3(BJ)": {"highest_filled": -4.91, "lowest_empty": -2.25}}, "dipole_e_Å": 0.72}, {"state": "the path's start", "is": "a minimum", "energy_eV": 0.0}, {"state": "saddle 1", "is": "a saddle", "energy_eV": 1.22, "imaginary_wavenumber_per_cm": 261, "bonded_neighbours_Å": {"Be97": "N28 1.74, N8 2.18, Al14 2.17", "Al14": "N16 1.82, N11 1.86, Be97 2.17"}, "loewdin_charges_e": {"Be97": 1.4, "Al14": 0.4, "mean of all atoms": 0.04}, "gap_eV": {"r²SCAN+rVV10": 1.92, "HSE06-D3(BJ)": 2.47}, "dipole_e_Å": 0.66, "other_bonds_since_the_reactants": "N8–Be97 and N28–Be97 formed, and N12–Be97 and Al14–N28 parted"}, {"state": "intermediate 1", "is": "a minimum", "energy_eV": 0.98, "other_bonds_since_the_reactants": "N8–Be97 and N28–Be97 formed, and N12–Be97 and Al14–N28 parted"}, {"state": "saddle 2", "is": "a saddle", "energy_eV": 1.09, "imaginary_wavenumber_per_cm": 167, "bonded_neighbours_Å": {"Be97": "N28 1.70, N8 1.71, Al14 2.15", "Al14": "N16 1.82, N11 1.94, Be97 2.15"}, "bader_charges_e": {"Be97": 1.59, "Al14": 0.97}, "loewdin_charges_e": {"Be97": 1.46, "Al14": 0.39, "mean of all atoms": 0.04}, "gap_eV": {"r²SCAN+rVV10": 1.78, "HSE06-D3(BJ)": 2.3}, "dipole_e_Å": 0.63, "other_bonds_since_the_reactants": "N8–Be97 and N28–Be97 formed, and Al10–Be97, N12–Be97 and Al14–N28 parted"}, {"state": "the path's end", "is": "a minimum", "energy_eV": -0.45, "bonded_neighbours_Å": {"Be97": "N11 1.60, N28 1.67, N16 1.74, Al14 2.85", "Al14": "N16 1.81, Al2 2.79, Al18 2.93, Be97 2.85"}, "bader_charges_e": {"Be97": 1.72, "Al14": 0.85}, "loewdin_charges_e": {"Be97": 1.57, "Al14": 0.63, "mean of all atoms": 0.04}, "gap_eV": {"r²SCAN+rVV10": 2.6, "HSE06-D3(BJ)": 3.28}, "dipole_e_Å": 0.88, "other_bonds_since_the_reactants": "Al2–Al14, N11–Be97, N16–Be97 and N28–Be97 formed, and Al10–Be97, N11–Al14, N12–Be97 and Al14–N28 parted"}]}, "structures": {"about": "Positions in Å of the reacting groups and the atoms that hold them, with the vacuum along +z. The slab is periodic in its plane, so two bonded atoms may be printed a cell apart. The minima and saddles are r²SCAN+rVV10's.", "the path's start": "Al2 6.15 10.08 13.32; N8 9.84 4.32 13.46; Al10 6.14 4.99 13.32; N11 11.56 6.87 13.51; N12 6.32 6.82 13.58; Al14 9.81 7.54 13.61; N16 9.86 9.37 13.47; Al18 8.98 9.94 11.99; N28 8.96 6.87 11.94; Al30 7.23 7.48 11.91; Be97 7.60 7.04 14.47", "saddle 1": "Al2 6.17 10.06 13.34; N8 9.71 4.50 13.44; Al10 6.11 5.00 13.26; N11 11.76 6.96 13.62; N12 6.41 6.76 13.46; Al14 10.18 7.79 14.15; N16 9.96 9.50 13.57; Al18 9.01 9.95 12.07; N28 8.87 6.76 11.95; Al30 7.18 7.48 11.90; Be97 8.62 6.38 13.63", "saddle 2": "Al2 6.13 10.05 13.35; N8 9.83 4.54 13.39; Al10 6.09 5.07 13.31; N11 11.56 6.90 13.55; N12 6.23 6.83 13.47; Al14 10.21 7.96 14.44; N16 9.97 9.57 13.63; Al18 9.00 9.96 12.10; N28 8.91 6.73 11.95; Al30 7.20 7.45 12.03; Be97 9.46 6.20 13.47", "the path's end": "Al2 6.12 10.05 13.42; N8 9.86 4.35 13.48; Al10 6.12 5.08 13.33; N11 11.53 6.96 13.41; N12 6.28 6.85 13.49; Al14 8.47 9.24 14.72; N16 9.80 9.21 13.49; Al18 8.93 9.94 11.91; N28 9.00 6.91 11.97; Al30 7.21 7.45 11.99; Be97 10.07 7.53 13.09"}, "run_times": ["relaxations with the learned potential PET-MAD and D3(BJ), 5 runs (97 atoms): 44 to 94 s each on 8 vCPUs (Intel Xeon).", "r²SCAN+rVV10 relaxation in our DFT code, with the learned potential PET-MAD choosing the steps, 6 runs (97 atoms): 46 to 129 s each on 16 vCPUs (AMD EPYC, AMD EPYC 9755, Intel Xeon).", "r²SCAN+rVV10 single point in our DFT code, with a search for lower electronic states, 11 runs (97 atoms): 123 to 419 s each on 16 vCPUs (AMD EPYC, AMD EPYC 9755, Intel Xeon).", "search for the step's paths with the learned potential PET-MAD and D3(BJ) (97 atoms): 4,246 s on 16 vCPUs (AMD EPYC).", "r²SCAN+rVV10 search for saddles and their ends in our DFT code, with the learned potential PET-MAD choosing the steps (97 atoms): 1,222 s on 16 vCPUs (AMD EPYC).", "rev-vdW-DF2 single point in our DFT code, with a search for lower electronic states (97 atoms): 52 s on 16 vCPUs (Intel Xeon 6975P-C).", "RPBE single point in our DFT code, with a search for lower electronic states (97 atoms): 111 s on 16 vCPUs (Intel Xeon).", "HSE06-D3(BJ) single point in our DFT code, with a search for lower electronic states (97 atoms): 231 s on 16 vCPUs (AMD EPYC).", "ωB97M-V single point in our DFT code, with a search for lower electronic states (97 atoms): 1,159 s on 16 vCPUs (AMD EPYC).", "rev-vdW-DF2 single points on 3 structures in our DFT code, with a search for lower electronic states (97 atoms): 270 s on 16 vCPUs (AMD EPYC 9755).", "RPBE single points on 3 structures in our DFT code, with a search for lower electronic states (97 atoms): 129 s on 16 vCPUs (AMD EPYC).", "HSE06-D3(BJ) single points on 3 structures in our DFT code, with a search for lower electronic states (97 atoms): 548 s on 16 vCPUs (AMD EPYC).", "ωB97M-V single points on 3 structures in our DFT code, with a search for lower electronic states (97 atoms): 2,371 s on 16 vCPUs (AMD EPYC).", "r²SCAN+rVV10 force constants by finite differences in our DFT code, 4 runs (97 atoms): 235 to 485 s each on 16 vCPUs (AMD EPYC, Intel Xeon)."]}